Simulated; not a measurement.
{"fragment": "PtCl2(CO)", "formula": "PtCOCl2", "face": "PtSi(011)", "about": "Part of a network of reactions for the thermal atomic layer deposition of PtSi on itself. The slab was cut from the crystal at rev-vdW-DF2's lattice (a = 5.657, b = 3.626, c = 5.967 Å), and is 8.2 Å thick, with its lowest 50% of atoms held and Si outermost. In rev-vdW-DF2 it had the lowest surface energy of 37 endings of 9 low-index faces that aren't polar, each in its smallest cell, at chemical potentials midway between those of the film's equilibria with its two neighbouring solids. In rev-vdW-DF2's tests of this slab with Cl, CO and an adatom, a finer k-mesh than the energies' moved an energy of adsorption by up to 0.02 eV (1.4%), and more held layers by 0.11 eV (9.7%), where the percentages are of those energies' mean size.", "method": "Plane-wave PAW DFT. rev-vdW-DF2 made the structures and vibrations, from starts that learned potentials proposed, and r²SCAN+rVV10, optB88-vdW and RPBE are single points on those structures. optB88-vdW is close kin to rev-vdW-DF2, so their agreement shows little, and RPBE has no dispersion, so it binds large fragments too weakly. A star marks what is adsorbed. Each fragment is alone in its cell on a clean face, where a film that grows is crowded and rough. Energies are electronic, with no zero-point energy unless they say so. The slab is Pt48Si48, with its lowest 48 atoms held, in a cell of 1.58 nm² by 25 Å, with a dipole correction. Its k-mesh is 2×2 shifted for structures and 2×2 shifted for energies, which are extrapolated from a Gaussian smearing of 0.2 eV. Each energy had a search for lower electronic states. rev-vdW-DF2's also tested for a magnet, and the other methods have spin only where it found one. Free molecules and solids were relaxed in rev-vdW-DF2 too, in cells and meshes of their own, and each method has one cutoff for them and the slab. Atoms count as bonded within 1.22 times the sum of their covalent radii plus 0.1 Å, and hollows of different stacking aren't told apart. Wavenumbers are with the slab held still, so by the reduced mass the stretch of a bond to one of its atoms is too low, by up to about half where that atom is much the lighter.", "search": "The learned potential PET-MAD relaxed 112 starts, which were made by docking it at random sites. It then tried 96 changes to the lowest. Another learned potential relaxed 144 more starts. DFT relaxed 5 of the proposed structures.", "known_errors": ["Against 9 binding energies of H, O and small molecules on Ru, Rh and Ir, derived from measurements, the mean absolute error was 0.33 eV (29% of the mean size) in rev-vdW-DF2, 0.49 (43%) in r²SCAN+rVV10, 0.33 (29%) in optB88-vdW and 0.29 (25%) in RPBE. In rev-vdW-DF2, all of them were too strong. RPBE's error is mostly that of NH₃ and two alkanes, which it binds too weakly or not at all. In rev-vdW-DF2, 7 differences between them of over 0.2 eV (0.61 on average) were 25% off, and 100% had the right sign. So rev-vdW-DF2 missed our pass mark (0.2 eV and 25%, with differences under 50% off and 85% right in sign). Trends between faces are barely tested. No measured case had a halogen, a precursor or a large ligand, or was on Mo or a compound.", "In all 26 whole reactions that were checked against tabulated enthalpies (of metal halides, carbonyls and RuO₄), all four methods put the way from the gaseous precursor to the film too far uphill, by a mean 1.6 to 1.9 eV a molecule (47% to 57% of the mean size). Their spread doesn't show this error, and how it's shared among the steps is unknown.", "A random 75 early fragments were searched again, about three times as hard and from another seed. In rev-vdW-DF2 that found a state over 0.1 eV lower (3% of a mean formation energy) in 6 of them, by at most 0.8 eV. The larger ones among them had had about 50 to 65 starts on PET-MAD, where later ones have 112."], "first_starts_that_became_something_else_on_PET-MAD": {"Pt(CO)* + 2 Cl*": 52, "PtCl(CO)* + Cl*": 42}, "formation_energy_eV": {"reaction": "Pt(solid) + CH4(g) + H2O(g) + 2 HCl(g) → PtCl2(CO)* + 4 H2(g)", "rev-vdW-DF2": 0.06, "r²SCAN+rVV10": 0.0, "optB88-vdW": -0.19, "RPBE": 0.52, "range": "0.71 eV, 369% of their mean size (0.25 eV without RPBE)", "signs": "differ"}, "in_rev-vdW-DF2": {"bonded": "Pt to 1 Si; Cl to 1 Si", "bonds_to_the_slab_Å": {"Pt1–Si(s)": [2.36], "Cl5–Si(s)": [2.19]}, "own_bonds_Å": {"Pt1–C2": 1.82, "C2–O3": 1.15, "Pt1–Cl4": 2.37, "Pt1–Cl5": 2.48}, "bader_charge_e": -0.93, "bader_charges_e": {"Pt1": 0.1, "C2": 1.09, "O3": -1.08, "Cl4": -0.46, "Cl5": -0.58}, "work_function_eV": {"clean": 5.07, "with_it": 5.66}, "largest_move_of_a_slab_atom_Å": 0.16, "poses_and_their_eV_above_it_on_the_structures_mesh": [["Pt to 1 Si; Cl to 1 Si", 0.0], ["Pt to 1 Si; Cl to 1 Si", 0.07]], "structure_Å": "Pt1 0.00 0.00 2.08; C2 1.63 0.79 2.31; O3 2.65 1.27 2.52; Cl4 0.14 -1.26 4.08; Cl5 -2.28 -0.97 1.99; Si(s) -0.16 1.12 0.01; Si(s) -2.56 -1.38 -0.14"}, "run_times": ["a search for a fragment's poses with the learned potential PET-MAD (101 atoms): 1,066 s on 16 vCPUs (AMD EPYC).", "relaxations with a learned potential, and not DFT (101 atoms): 30 s on one shared H100.", "rev-vdW-DF2 relaxation of a slab, 6 runs (96 to 101 atoms): 43 to 724 s each on 16 vCPUs (AMD EPYC, Intel Xeon).", "rev-vdW-DF2 single point on a slab, with a search for lower electronic states, 3 runs (96 to 101 atoms): 25 to 335 s each on 16 vCPUs (AMD EPYC).", "r²SCAN+rVV10 single point on a slab, with a search for lower electronic states, 2 runs (96 to 101 atoms): 137 to 267 s each on 16 vCPUs (AMD EPYC, Intel Xeon).", "optB88-vdW single point on a slab, with a search for lower electronic states, 2 runs (96 to 101 atoms): 42 to 47 s each on 16 vCPUs (AMD EPYC).", "RPBE single point on a slab, with a search for lower electronic states, 2 runs (96 to 101 atoms): 25 to 32 s each on 16 vCPUs (AMD EPYC).", "rev-vdW-DF2 force constants of an adsorbate by finite differences in the DFT code (101 atoms): 2,072 s on 16 vCPUs (Intel Xeon)."]}